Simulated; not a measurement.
{"formula": "Zn(N3)2", "space_group": "P2_1/c", "property": "point defect", "of": {"defect": "Zn vacancy"}, "method": {"name": "r²SCAN+rVV10 supercell at one k-point, searched from several starting structures in PBEsol, corrected for its size, and set against HSE06's band edges", "program": "VASP 6.6.1, with our DFT code for the band edges and the permittivity, and pydefect 0.10.1 for the correction", "known_error": "This sort of defect wasn't checked systematically, but donors' levels deeper than 0.1 eV were 0.4 eV from measured ones on average, and anion vacancies' 0.6 eV; formation energies were 0.5 eV off for Schottky and Frenkel pairs, nearly all in halides, and a like calculation of neutral oxygen vacancies was 0.8 eV off."}, "notes": ["Charges from +2 to −2 were calculated, in a supercell of 112 atoms whose images lie 9.1 Å apart. There, at one mean-value k-point, away from Γ, VASP relaxed 16 defect structures with PBEsol, and then, with r²SCAN+rVV10, the best at each charge that the defect held. A relaxation stops, often at its first step in the second functional, once it is predicted to gain under 4 meV more in the first or 8 meV in the second, and that gain is counted. One that runs out of steps may have up to 50 meV left. The size correction (after Kumagai and Oba) uses a static permittivity of 3.7 to 7.2 by axis.", "Only the nearest neighbours are listed, so longer bonds may be left out.", "The remaining notes are on the crystal's structure and ground state.", "r²SCAN makes azides too stable beside N₂. So an azide can seem stable though the real one would release energy by giving off N₂.", "The gap in r²SCAN+rVV10 is typically 20 to 30% too narrow, by our tests."], "caution": "Some of these results are doubtful; see the notes after them.", "structure": {"cell": {"a": 3.433, "b": 16.053, "c": 7.275, "beta": 111.31}, "sites": [["Zn", "4e", 0.0558, 0.0847, 0.1026], ["N", "4e", 0.1604, 0.5378, 0.6741], ["N", "4e", 0.1965, 0.74, 0.6392], ["N", "4e", 0.2962, 0.7016, 0.2324], ["N", "4e", 0.3633, 0.0961, 0.5355], ["N", "4e", 0.3938, 0.6386, 0.3318], ["N", "4e", 0.4065, 0.5677, 0.8233]], "relaxed_in": "r²SCAN+rVV10", "starting_structure": "a calculated one from the Materials Project"}, "values": {"stable_charges": null, "transition_levels": null, "formation_energy_with_fermi_level_at_valence_band_top_eV": null, "formation_energy_with_fermi_level_in_mid_gap_eV": null}, "ground_state": {"method": "r²SCAN+rVV10", "program": "our DFT code", "energy_above_hull_meV_per_atom": 405, "magnetic_order": "none"}, "notes_on_the_results": {"notes": ["The band edges are HSE06's, by our DFT code, 4.9 eV apart. Aligned by the mean electrostatic potential, HSE06's valence-band top lies 0.51 eV below r²SCAN+rVV10's, and its conduction-band bottom 0.52 eV above r²SCAN+rVV10's, whose gap is 3.88 eV with the supercell's settings. Unless it is said below, a deep level stays put while those edges move, so its depth changes by that edge's shift.", "The defect's levels aren't settled, since at a charge of 0 the whole cell rearranged. Started from the same rearrangement, the perfect supercell gains nothing that matters in PBEsol, so the rearrangement is the defect's own, and reaches too far for this cell.", "The study goes on without counting those runs of the defect, so none of the numbers below is settled. As the Fermi level rises through the gap, the defect's charge goes from +1 to −2. (+1/−2) isn't settled: at a charge of 0, a state that holds its electron may be missing. Whatever that state's energy, the charges +1 and −1 cross 3.38 eV above the valence-band top and 1.53 eV below the conduction-band bottom, so the donor level is at least that deep. The charge of −2 may not be stable at all, since the state at a charge of 0 may lie lower.", "At a charge of +1, with one unpaired electron and 64% of the atoms' spin on four N, one N atom nearby moves 1.4 Å towards the site, and then has 1 N at 1.11 Å, while 3 other N atoms move 0.7 to 1.3 Å. At a charge of −2, its 4 nearest N (at first 1.97 to 2.03 Å away) move by 0.1 to 0.4 Å outwards.", "Formation energy, not settled: 1.70 eV with the Fermi level in mid-gap (−0.75 eV at the valence-band top and −2.36 eV at the conduction-band bottom), with a chemical potential, counted from the element at 0 K, of −0.11 eV for Zn, in equilibrium with solid Zn₃N₂ from the Materials Project. By these energies the crystal can't form from N₂ at 1000 K and 1 bar (−1.03 eV for N), so, of the growths that its competing phases allow, the one that needs the least of that gas is taken, whether or not it is the best. Where the energy is below zero, the defect would form until it had moved the Fermi level. These energies put the crystal 370 meV per atom above its competing phases of other formulas, so it is taken as level with them, which narrows the chemical potentials' range or fixes them.", "At a charge of 0 at least one starting structure didn't settle, or rearranged the whole cell, and is left out.", "These further numbers aren't settled. Another state at a charge of 0 isn't counted, since the whole cell rearranged. If it is counted, then by r²SCAN+rVV10's own states, at +2, +1, 0, −1 and −2, (+1/0) lies 0.58 eV above the valence-band top, and (0/−2) lies 1.09 eV below the conduction-band bottom. The formation energy in mid-gap is then −0.17 eV, under the conditions of growth that favour the defect most."]}, "run_times": {"this_property": ["Our DFT code, r²SCAN single point, 2 runs (28 atoms): 15 s (28 k-points) and 26 s (120 k-points) on 4 vCPUs (Intel Xeon).", "Our DFT code, r²SCAN single point with band energies, 2 runs (28 atoms): 10 s (48 k-points, bands at 4 k-points) and 17 s (28 k-points, bands at 75 k-points) on 16 vCPUs.", "Our DFT code, r²SCAN single point with band energies, 2 runs (28 atoms, 28 k-points): 17 s (bands at 36 k-points) and 17 s (bands at 10 k-points) on 4 vCPUs (Intel Xeon 6975P-C).", "Our DFT code, HSE06 single point with band energies (28 atoms, 18 k-points, bands at 5 k-points): 2.5 min on 16 vCPUs (AMD EPYC).", "Our DFT code, r²SCAN DFPT Γ-point phonons, permittivity and Born charges with their ground state (28 atoms, 28 k-points, further k-points of its own for the field's response): 2.4 min on 4 vCPUs (AMD EPYC 9R45).", "pydefect, finite-size charge corrections, 16 runs: 2 to 3 s each on 4 vCPUs, summing to 37 s.", "Its runs, timed or not, include those on the perfect crystal, and any on an element, but not those behind its hull of competing phases."]}}